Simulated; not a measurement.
{"series": "Selective deposition: each precursor on a layer of hexyne [3-hexyne] on amorphous Ta₂O₅ with 4.7 OH per nm²", "what_changes": "the precursor", "about": "These values are gathered from the members' own records, and the series may have further members that aren't given here. A pair of members is compared in the methods that have both. The methods disagree on it if two put it in opposite orders, each by more than any stated margin, and it's otherwise too close to tell if one is within that margin. Signs are counted likewise. A percentage is null where the mean size is within the margin. Agreement between methods doesn't show that they're right.", "quantities": [{"quantity": "the whole precursor's adsorption energy on the full layer, in eV", "methods_and_checks": ["Plane-wave PAW DFT on slabs in the DFT code. Learned potentials proposed the structures, r²SCAN+rVV10 converged them, and any other method is a single point on those. Energies have no zero-point terms. Each member has the fastest of its searched reactions, by transition-state theory at 250 °C and 10 Pa, so the sort can change along the series. A product can fall back until its by-product leaves, or until a further step uses it up, which is assumed to take a second. An H atom that splits off an arriving molecule on a metal is assumed not to return. The layer is one packing in a small periodic cell, on an ideal slab, and a missing molecule repeats in every cell. A real layer has a range of gaps, and boundaries and dirt, and can spread aside to make room. A co-reactant can also change it, as by hydrolysing a silane's remaining ligands. So these numbers don't say whether a real film grows. No barrier in a layer has been checked against a measurement. Forty cases on layers were searched again, from another seed and with twice the effort. In r²SCAN+rVV10, 76 bound states moved by 0.06 eV on average (5% of the binding), and three were lower by 0.2 to 0.9 eV. 126 reactions' tops moved by 0.15 eV (13% of their mean distance from the gas's level): 12 were lower by 0.2 to 1.3 eV, and 14 higher by 0.2 to 1.0. So the fastest rate at 250 °C moved over a hundredfold on 17 of 75 faces. Both searches share their potentials and their rules for sites, and can miss the same path. These are calculated steps on ideal slabs, and no forecast of whether or where a film grows, even where the methods agree. A rule that we built on such steps called 22 of 50 published cases of selective deposition rightly (44%), where always saying “no selectivity” gets 25."], "members": [{"member": "Hf(NMe₂)₄ [tetrakis(dimethylamido)hafnium]", "r²SCAN+rVV10": -0.79, "rev-vdW-DF2": -0.66, "optB88-vdW": -1.03, "HSE06-D3(BJ)": -0.74}, {"member": "HfCl₄ [hafnium tetrachloride]", "r²SCAN+rVV10": -0.38, "rev-vdW-DF2": -0.29, "optB88-vdW": -0.49, "HSE06-D3(BJ)": -0.44}, {"member": "MoCl₅ [molybdenum pentachloride]", "note": "It's held by a transfer of charge, with no bond, and so this depends on its coverage.", "r²SCAN+rVV10": -1.01, "rev-vdW-DF2": -0.73, "optB88-vdW": -1.04, "HSE06-D3(BJ)": -1.01}, {"member": "MoO₂Cl₂ [dichlorodioxomolybdenum]", "r²SCAN+rVV10": -0.58, "rev-vdW-DF2": -0.31, "optB88-vdW": -0.58, "HSE06-D3(BJ)": -0.66}]}, {"quantity": "the energy of the fastest reaction's top on the full layer, from the reactants, in eV", "methods_and_checks": ["Plane-wave PAW DFT on slabs in the DFT code. Learned potentials proposed the structures, r²SCAN+rVV10 converged them, and any other method is a single point on those. Energies have no zero-point terms. Each member has the fastest of its searched reactions, by transition-state theory at 250 °C and 10 Pa, so the sort can change along the series. A product can fall back until its by-product leaves, or until a further step uses it up, which is assumed to take a second. An H atom that splits off an arriving molecule on a metal is assumed not to return. The layer is one packing in a small periodic cell, on an ideal slab, and a missing molecule repeats in every cell. A real layer has a range of gaps, and boundaries and dirt, and can spread aside to make room. A co-reactant can also change it, as by hydrolysing a silane's remaining ligands. So these numbers don't say whether a real film grows. No barrier in a layer has been checked against a measurement. Forty cases on layers were searched again, from another seed and with twice the effort. In r²SCAN+rVV10, 76 bound states moved by 0.06 eV on average (5% of the binding), and three were lower by 0.2 to 0.9 eV. 126 reactions' tops moved by 0.15 eV (13% of their mean distance from the gas's level): 12 were lower by 0.2 to 1.3 eV, and 14 higher by 0.2 to 1.0. So the fastest rate at 250 °C moved over a hundredfold on 17 of 75 faces. Both searches share their potentials and their rules for sites, and can miss the same path. These are calculated steps on ideal slabs, and no forecast of whether or where a film grows, even where the methods agree. A rule that we built on such steps called 22 of 50 published cases of selective deposition rightly (44%), where always saying “no selectivity” gets 25."], "members": [{"member": "Hf(NMe₂)₄ [tetrakis(dimethylamido)hafnium]", "note": "O–H* + Hf(NMe₂)₄ → O–Hf(NMe₂)₃* + HNMe₂. Somewhere on its path other bonds changed too, or an inhibitor was pushed up.", "r²SCAN+rVV10": 0.29, "rev-vdW-DF2": 0.43, "optB88-vdW": -0.03, "HSE06-D3(BJ)": 0.52}, {"member": "HfCl₄ [hafnium tetrachloride]", "note": "O–H* + HfCl₄ → O–HfCl₃* + HCl.", "r²SCAN+rVV10": -0.16, "rev-vdW-DF2": 0.07, "optB88-vdW": -0.21, "HSE06-D3(BJ)": -0.17}, {"member": "MoCl₅ [molybdenum pentachloride]", "note": "O–H* + MoCl₅ → O–MoCl₄* + HCl. Somewhere on its path other bonds changed too, or an inhibitor was pushed up.", "r²SCAN+rVV10": -0.04, "rev-vdW-DF2": 0.08, "optB88-vdW": -0.26, "HSE06-D3(BJ)": -0.05}, {"member": "MoO₂Cl₂ [dichlorodioxomolybdenum]", "note": "O–H* + MoO₂Cl₂ → O–MoO₂Cl* + HCl. Somewhere on its path other bonds changed too, or an inhibitor was pushed up.", "r²SCAN+rVV10": 0.03, "rev-vdW-DF2": 0.16, "optB88-vdW": -0.06, "HSE06-D3(BJ)": 0.05}]}, {"quantity": "the whole precursor's adsorption energy on the layer with one molecule missing, in eV", "methods_and_checks": ["Plane-wave PAW DFT on slabs in the DFT code. Learned potentials proposed the structures, r²SCAN+rVV10 converged them, and any other method is a single point on those. Energies have no zero-point terms. Each member has the fastest of its searched reactions, by transition-state theory at 250 °C and 10 Pa, so the sort can change along the series. A product can fall back until its by-product leaves, or until a further step uses it up, which is assumed to take a second. An H atom that splits off an arriving molecule on a metal is assumed not to return. The layer is one packing in a small periodic cell, on an ideal slab, and a missing molecule repeats in every cell. A real layer has a range of gaps, and boundaries and dirt, and can spread aside to make room. A co-reactant can also change it, as by hydrolysing a silane's remaining ligands. So these numbers don't say whether a real film grows. No barrier in a layer has been checked against a measurement. Forty cases on layers were searched again, from another seed and with twice the effort. In r²SCAN+rVV10, 76 bound states moved by 0.06 eV on average (5% of the binding), and three were lower by 0.2 to 0.9 eV. 126 reactions' tops moved by 0.15 eV (13% of their mean distance from the gas's level): 12 were lower by 0.2 to 1.3 eV, and 14 higher by 0.2 to 1.0. So the fastest rate at 250 °C moved over a hundredfold on 17 of 75 faces. Both searches share their potentials and their rules for sites, and can miss the same path. These are calculated steps on ideal slabs, and no forecast of whether or where a film grows, even where the methods agree. A rule that we built on such steps called 22 of 50 published cases of selective deposition rightly (44%), where always saying “no selectivity” gets 25."], "members": [{"member": "Hf(NMe₂)₄ [tetrakis(dimethylamido)hafnium]", "r²SCAN+rVV10": -0.89, "rev-vdW-DF2": -0.77, "optB88-vdW": -1.15, "HSE06-D3(BJ)": -0.94, "ωB97M-V": -0.98}, {"member": "HfCl₄ [hafnium tetrachloride]", "r²SCAN+rVV10": -1.61, "rev-vdW-DF2": -1.4, "optB88-vdW": -1.68, "HSE06-D3(BJ)": -1.71, "ωB97M-V": -1.7}, {"member": "MoCl₅ [molybdenum pentachloride]", "r²SCAN+rVV10": -1.9, "rev-vdW-DF2": -1.4, "optB88-vdW": -1.75, "HSE06-D3(BJ)": -2.13}, {"member": "MoO₂Cl₂ [dichlorodioxomolybdenum]", "r²SCAN+rVV10": -1.32, "rev-vdW-DF2": -1.13, "optB88-vdW": -1.34, "HSE06-D3(BJ)": -1.31}]}, {"quantity": "the energy of the fastest reaction's top on the layer with one molecule missing, from the reactants, in eV", "methods_and_checks": ["Plane-wave PAW DFT on slabs in the DFT code. Learned potentials proposed the structures, r²SCAN+rVV10 converged them, and any other method is a single point on those. Energies have no zero-point terms. Each member has the fastest of its searched reactions, by transition-state theory at 250 °C and 10 Pa, so the sort can change along the series. A product can fall back until its by-product leaves, or until a further step uses it up, which is assumed to take a second. An H atom that splits off an arriving molecule on a metal is assumed not to return. The layer is one packing in a small periodic cell, on an ideal slab, and a missing molecule repeats in every cell. A real layer has a range of gaps, and boundaries and dirt, and can spread aside to make room. A co-reactant can also change it, as by hydrolysing a silane's remaining ligands. So these numbers don't say whether a real film grows. No barrier in a layer has been checked against a measurement. Forty cases on layers were searched again, from another seed and with twice the effort. In r²SCAN+rVV10, 76 bound states moved by 0.06 eV on average (5% of the binding), and three were lower by 0.2 to 0.9 eV. 126 reactions' tops moved by 0.15 eV (13% of their mean distance from the gas's level): 12 were lower by 0.2 to 1.3 eV, and 14 higher by 0.2 to 1.0. So the fastest rate at 250 °C moved over a hundredfold on 17 of 75 faces. Both searches share their potentials and their rules for sites, and can miss the same path. These are calculated steps on ideal slabs, and no forecast of whether or where a film grows, even where the methods agree. A rule that we built on such steps called 22 of 50 published cases of selective deposition rightly (44%), where always saying “no selectivity” gets 25."], "members": [{"member": "Hf(NMe₂)₄ [tetrakis(dimethylamido)hafnium]", "note": "O–H* + Hf(NMe₂)₄ → O–Hf(NMe₂)₃* + HNMe₂.", "r²SCAN+rVV10": -1.04, "rev-vdW-DF2": -0.92, "optB88-vdW": -1.35, "HSE06-D3(BJ)": -1.12, "ωB97M-V": -1.18}, {"member": "HfCl₄ [hafnium tetrachloride]", "note": "O–H* + HfCl₄ → O–HfCl₃* + HCl.", "r²SCAN+rVV10": -0.57, "rev-vdW-DF2": -0.47, "optB88-vdW": -0.7, "HSE06-D3(BJ)": -0.69, "ωB97M-V": -0.52}, {"member": "MoCl₅ [molybdenum pentachloride]", "note": "O–H* + MoCl₅ → O–MoCl₄* + HCl.", "r²SCAN+rVV10": -1.33, "rev-vdW-DF2": -0.79, "optB88-vdW": -1.11, "HSE06-D3(BJ)": -1.6}, {"member": "MoO₂Cl₂ [dichlorodioxomolybdenum]", "note": "O–H* + MoO₂Cl₂ → O–MoO₂Cl* + HCl.", "r²SCAN+rVV10": -0.11, "rev-vdW-DF2": -0.04, "optB88-vdW": -0.21, "HSE06-D3(BJ)": -0.24}]}]}